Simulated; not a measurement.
{"step": "HCOOH* → HCOO* + H*", "covered_by": "PhEt*, 3 in the cell, or 1.7 a nm²", "abbreviations": {"PhEt": "ethylbenzene, C8H10"}, "face": "Mo(110)", "about": "Part of a network of reactions for the thermal atomic layer deposition of Mo on itself. The slab was cut from the crystal at rev-vdW-DF2's lattice (a = 3.149 Å), and is 6.7 Å thick, with its lowest 50% of atoms held. In rev-vdW-DF2's tests of this slab with Cl, CO and an adatom, a finer k-mesh than the energies' moved an energy of adsorption by up to 0.03 eV (1.5%), a wider cell (where the site was the same) by 0.02 eV (0.8%), and more held layers by 0.02 eV (0.9%), where the percentages are of those energies' mean size. ", "method": "Plane-wave PAW DFT in our DFT code. rev-vdW-DF2 made the structures and vibrations, from starts that learned potentials proposed, and r²SCAN+rVV10, optB88-vdW and RPBE are single points on those structures. optB88-vdW is close kin to rev-vdW-DF2, so their agreement shows little. RPBE has no dispersion, so it binds large fragments too weakly, to the slab and to each other. A star marks what is adsorbed. Energies are electronic, with no zero-point energy unless they say so. PET-MAD ran with D3 dispersion. The slab is Mo100, with its lowest 50 atoms held, in a cell of 1.75 nm² by 25 Å, with a dipole correction. Its k-mesh is 2×2 shifted for structures and 3×3 for energies, which are extrapolated from a Gaussian smearing of 0.2 eV. Each energy had a search for lower electronic states. rev-vdW-DF2's also tested for a magnet, and the other methods have spin only where it found one. In a bond or a structure the slab's atoms are marked (s) and the layer's (l), and z is from the slab's highest atom under the layer alone. Atoms count as bonded within 1.22 times the sum of their covalent radii plus 0.1 Å, and hollows of different stacking aren't told apart. Wavenumbers are with the slab held still, so by the reduced mass the stretch of a bond to one of its atoms is too low, by up to about half where that atom is much the lighter. The layer is held still too, so the stretch of a heavy atom's bond to one of its light atoms can be several times too low. The layer's copies are spectators, and whatever the equation names is added to them. Every structure has that same count, which stay whole on the slab but are arranged anew, and its energy is taken against the layer alone, as its own search arranged it, which needn't be the lowest way. What is added can squeeze the spectators into the rest of a small cell, which can cost more than on a wide face at this coverage. Only a metal atom that is added, bare or in a complex, may bond to spectators, and not if one of its ligands is their like. Any other bond to one counts as another species, and so as another step. Whether such a layer would form, or last at a process's temperature, isn't tested here. Each reactant and product is at its lowest found, in a cell of its own with the whole layer.", "the_layer_alone_in_rev-vdW-DF2": {"copies_by_their_bonds": {"C to 1 Mo (×3); C to 2 Mo (×2); C to 3 Mo": 3}}, "search": "The learned potential PET-MAD began 18 scans and 40 guesses with the bonds half made, tried tops in 64 further arrangements of the spectators, and refined the lowest. DFT tried 3 of its lowest paths, and a lower one may exist. Moves between sites, of the spectators too, are taken to be faster than the step.", "known_errors": ["Against 15 barriers of small molecules on Ru, Rh, Ir and NiAl, derived from measurements (three are those of functionals that match molecular beams, one of them RPBE), the mean absolute error was 0.41 eV (46% of the mean size) in rev-vdW-DF2, 0.50 (55%) in r²SCAN+rVV10, 0.35 (39%) in optB88-vdW and 0.16 (18%) in RPBE. On average rev-vdW-DF2 put the 7 from the gas 0.56 eV (77%) too low, the 5 splittings on the surface 0.29 eV (31%) too low and the 3 recombinations 0.28 eV (22%) too high. In rev-vdW-DF2, 29 differences between them of over 0.2 eV (0.87 on average) were 58% off, and 86% had the right sign. So rev-vdW-DF2 missed our pass mark (0.2 eV and 25%, with differences under 50% off and 85% right in sign). RPBE met it. Trends between faces are barely tested. No measured case had a halogen, a precursor or a large ligand, or was on Mo or a silicide.", "That check is of clean faces. Among spectators only two values were checked, water's binding among O on Ru and CO's barrier to burning among O on Rh (with 0.44 of a layer, against the measured 0.5), and the mean absolute error was 0.18 eV (20% of the mean size) in rev-vdW-DF2, 0.33 (37%) in r²SCAN+rVV10, 0.18 (21%) in optB88-vdW and 0.27 (30%) in RPBE. These are too few for a pass.", "A lower arrangement may exist. A fragment that is no step's reactant has seldom had such a start.", "Of 161 random states and tops on covered faces, a search twice as long from another seed found one lower by over 0.1 eV for 29 (18%), by 1.12 eV at most, and only a higher one for 25. It found one for 1 of the 2 that had none.", "In 14 random cases with no spin in the narrower cells, VASP's r²SCAN+rVV10 gave the saddles' heights over their two ends within 0.008 eV of this program's on average (1.0% of their mean size), and 0.04 eV at worst."], "outcome": "The top is a saddle that was converged on DFT's forces, with a negative curvature along its mode. DFT relaxations from its two sides gave the structures before and after it. Those could stop at 0.05 eV/Å, so either may be a shelf and no true minimum.", "top_above_the_reactants_eV": {"covered": {"rev-vdW-DF2": 0.56, "r²SCAN+rVV10": 0.55, "optB88-vdW": 0.66, "RPBE": 0.64, "range": "0.11 eV, 18% of their mean size (0.11 eV without RPBE)"}, "clean": {"rev-vdW-DF2": 0.6, "r²SCAN+rVV10": 0.62, "optB88-vdW": 0.68, "RPBE": 0.6}}, "top_above_the_free_molecule_eV": {"covered": {"rev-vdW-DF2": -1.14, "r²SCAN+rVV10": -1.4, "optB88-vdW": -1.11, "RPBE": 0.21, "range": "1.61 eV, 167% of their mean size (0.29 eV without RPBE)", "signs": "differ, but only by RPBE's"}, "clean": {"rev-vdW-DF2": -1.09, "r²SCAN+rVV10": -1.32, "optB88-vdW": -1.04, "RPBE": -0.07}}, "top_above_the_products_eV": {"covered": {"rev-vdW-DF2": 1.79, "r²SCAN+rVV10": 1.89, "optB88-vdW": 1.85, "RPBE": 1.81, "range": "0.10 eV, 5% of their mean size (0.10 eV without RPBE)"}, "clean": {"rev-vdW-DF2": 1.74, "r²SCAN+rVV10": 1.86, "optB88-vdW": 1.79, "RPBE": 1.66}}, "reaction_energy_eV": {"covered": {"rev-vdW-DF2": -1.22, "r²SCAN+rVV10": -1.34, "optB88-vdW": -1.19, "RPBE": -1.17, "range": "0.17 eV, 14% of their mean size (0.15 eV without RPBE)", "signs": "agree"}, "clean": {"rev-vdW-DF2": -1.14, "r²SCAN+rVV10": -1.24, "optB88-vdW": -1.11, "RPBE": -1.06}}, "rise_of_the_top_from_the_clean_face_eV": {"rev-vdW-DF2": -0.05, "r²SCAN+rVV10": -0.08, "optB88-vdW": -0.07, "RPBE": 0.29, "range": "0.37 eV, 302% of their mean size (0.03 eV without RPBE)", "signs": "differ, but only by RPBE's"}, "rates": {"about": "By transition-state theory, at kT/h over the highest in free energy of the top and the two sides, with no tunnelling, diffusion or count of equivalent paths. Where two fragments meet, a constant is per site, and is to be multiplied by both coverages. The adsorbate's atoms vibrate harmonically on a rigid slab, with imaginary modes and those under 50 cm⁻¹ raised to that, which understates the entropy of what is loosely bound. They leave out the layer's own vibrations and the entropy of its arrangements.", "°C": [200, 300, 400], "forward": {"rev-vdW-DF2_zero_point_change_to_the_top_eV": -0.18, "rev-vdW-DF2_prefactor_over_the_top_at_300_°C_per_s": "8.6e+12", "log10_rate_constant_per_s": {"rev-vdW-DF2": [8.8, 9.5, 10.1], "r²SCAN+rVV10": [8.9, 9.6, 10.2], "optB88-vdW": [7.8, 8.7, 9.4], "RPBE": [7.9, 8.9, 9.5], "range": [1.1, 0.9, 0.8], "range_without_RPBE": [1.1, 0.9, 0.8]}}, "backward": {"rev-vdW-DF2_zero_point_change_to_the_top_eV": -0.05, "rev-vdW-DF2_prefactor_over_the_top_at_300_°C_per_s": "1.3e+13", "log10_rate_constant_per_s": {"rev-vdW-DF2": [-5.4, -2.2, 0.2], "r²SCAN+rVV10": [-6.5, -3.0, -0.6], "optB88-vdW": [-6.1, -2.7, -0.3], "RPBE": [-5.7, -2.3, 0.0], "range": [1.1, 0.8, 0.8], "range_without_RPBE": [1.1, 0.8, 0.8]}}, "from_the_gas": {"about": "Of an ideal gas that is trapped at every collision, and then either leaves or takes this step, on 15 sites a nm². It assumes a free way to where the path begins, which may be a ready hole in the layer, so the real chance may be orders of magnitude lower.", "collisions_per_site_and_s_at_10_Pa": [12000.0, 11000.0, 10000.0], "log10_chance_per_collision_if_the_way_in_is_free": {"rev-vdW-DF2": [0.0, 0.0, 0.0], "r²SCAN+rVV10": [0.0, 0.0, 0.0], "optB88-vdW": [0.0, 0.0, 0.0], "RPBE": [-5.6, -5.4, -5.2], "range": [5.6, 5.4, 5.2], "range_without_RPBE": [0.0, 0.0, 0.0]}}}, "in_rev-vdW-DF2": {"apart": {"HCOOH*": "O to 2 Mo; C to 1 Mo; O to 1 Mo", "H*": "H to 3 Mo", "HCOO*": "O to 2 Mo (×2); C to 2 Mo"}, "along_the_path": {"before": {"eV_against_the_top_on_the_structures_mesh": -0.36, "parting_O4–H5_Å": 0.98, "bonded": "O to 2 Mo; C to 3 Mo; O to 1 Mo"}, "top": {"eV_against_the_top_on_the_structures_mesh": 0.0, "parting_O4–H5_Å": 1.26, "bonded": "O to 2 Mo; C to 3 Mo; O to 1 Mo; H to 1 Mo"}, "after": {"eV_against_the_top_on_the_structures_mesh": -1.62, "parting_O4–H5_Å": 2.94, "bonded": "O to 2 Mo; C to 3 Mo; O to 1 Mo; H to 3 Mo"}}, "at_the_top": {"bonds_to_the_slab_Å": {"O1–Mo(s)": [2.1, 2.27], "C2–Mo(s)": [2.31, 2.64, 2.7], "O4–Mo(s)": [2.18], "H5–Mo(s)": [2.05]}, "own_bonds_Å": {"O1–C2": 1.4, "C2–H3": 1.1, "C2–O4": 1.4}, "bader_charge_e": -1.25, "bader_charges_e": {"O1": -1.08, "C2": 0.66, "H3": 0.05, "O4": -1.0, "H5": 0.12}, "work_function_eV": {"the_layer_alone": 3.58, "with_it": 3.59}, "wavenumbers_cm-1": "1317i 139 180 229 320 361 421 603 829 861 988 1074 1158 1229 2919", "to_the_nearest_spectators_Å": ["O4–H(l) 2.61", "O1–C(l) 2.92", "H3–H(l) 3.01"], "structure_Å": "O1 0.00 0.00 1.57; C2 0.28 -1.37 1.71; H3 1.05 -1.56 2.48; O4 -0.88 -2.09 2.03; H5 -1.80 -1.57 1.35; Mo(s) -1.53 0.34 -0.06; Mo(s) 1.21 0.30 -0.11; Mo(s) -0.65 -2.42 -0.12; Mo(s) 2.02 -2.27 -0.13; H(l) -2.67 -3.93 2.53; C(l) -1.42 2.48 2.19; H(l) 3.97 -2.28 2.61"}}, "notes": ["Some of the clean face's values are from a cell of another width."], "doubts": ["The barrier to getting through the layer from the gas has no estimate here, and may be what limits this step."], "run_times": ["a search for a fragment's layers with the learned potential PET-MAD (226 atoms): 3,383 s on 16 vCPUs (AMD EPYC).", "anneals by molecular dynamics, and relaxations with a learned potential, and not DFT (154 atoms): 136 s on one shared H100.", "relaxations with a learned potential, and not DFT (154 atoms): 2 s on one shared H100.", "rev-vdW-DF2 relaxation of a slab in our DFT code, 5 runs (154 atoms): 256 to 762 s each on 16 vCPUs (AMD EPYC, Intel Xeon).", "a run of our DFT code that needed more memory, 2 runs (154 to 159 atoms): 186 to 337 s each on 16 vCPUs (AMD EPYC).", "rev-vdW-DF2 single point on a slab in our DFT code, with a search for lower electronic states, 2 runs (154 to 159 atoms): 259 to 282 s each on 32 vCPUs (AMD EPYC).", "a search for a fragment's poses with the learned potential PET-MAD (105 atoms): 440 s on 16 vCPUs (AMD EPYC).", "a search for a step's saddles with the learned potential PET-MAD, 2 runs (105 to 159 atoms): 1,295 to 2,985 s each on 16 vCPUs (Intel Xeon).", "a search for a fragment's poses among spectators with the learned potential PET-MAD (159 atoms): 808 s on 16 vCPUs (AMD EPYC).", "rev-vdW-DF2 search for a saddle and its ends in our DFT code, with the learned potential PET-MAD choosing the steps (159 atoms): 2,650 s on 16 vCPUs (AMD EPYC).", "rev-vdW-DF2 single point on a slab in our DFT code, with a search for lower electronic states, 2 runs (154 atoms): 61 to 548 s each on 16 vCPUs (AMD EPYC).", "r²SCAN+rVV10 single point on a slab in our DFT code, with a search for lower electronic states, 2 runs (154 to 159 atoms): 332 to 333 s each on 16 vCPUs (AMD EPYC).", "optB88-vdW single point on a slab in our DFT code, with a search for lower electronic states, 2 runs (154 to 159 atoms): 117 to 233 s each on 16 vCPUs (AMD EPYC, Intel Xeon).", "RPBE single point on a slab in our DFT code, with a search for lower electronic states, 2 runs (154 to 159 atoms): 88 to 155 s each on 16 vCPUs (AMD EPYC, Intel Xeon).", "rev-vdW-DF2 force constants of an adsorbate by finite differences in our DFT code (159 atoms): 2,101 s on 16 vCPUs (Intel Xeon)."]}